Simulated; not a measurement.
{"formula": "CsGdZnTe3", "space_group": "Cmcm", "property": "the band gap in the modified Becke–Johnson potential, a semilocal stand-in for a hybrid", "method": {"name": "the mBJ potential, starting from the crystal as relaxed in r²SCAN+rVV10", "program": "VASP 6.6.1", "run_in": "mBJ", "in_general": "Tran and Blaha's potential (2009) is made for gaps. It is self-consistent on the ground state's structure and magnetic order, without spin–orbit coupling. In our tests against measured gaps, it erred by 0.2 eV without bias for 29 common s–p semiconductors, where r²SCAN was 0.55 too low. mBJ averaged 0.7 too low for wide-gap insulators, 0.4 for empty d shells and 1.3 for copper(I). Open d shells can be far off. VASP gives the potential and its levels, and our own scripts find the band edges.", "caveats": ["In an insulator, potentials of this kind put the f levels of Gd too near the Fermi level. So a real gap that involves them usually comes out too small, and is often missing where the shell holds electrons. With a partly filled shell mBJ's gap can also depend on the program. In our four tests, VASP and an all-electron code differed by 0.2 eV with Gd, and by 0.6 to 1.2 with Eu or Np, in both directions.", "The authors of mBJ fitted its two parameters to the measured band gaps of 23 solids, and this crystal may have been among them."]}, "notes": ["In an insulator, potentials of this kind put the f levels of Gd too near the Fermi level. So a real gap that involves them usually comes out too small, and is often missing where the shell holds electrons. With a partly filled shell mBJ's gap can also depend on the program. In our four tests, VASP and an all-electron code differed by 0.2 eV with Gd, and by 0.6 to 1.2 with Eu or Np, in both directions."], "values": {"band_gap_in_mBJ_in_eV": 1.06, "excess_of_the_least_direct_gap_over_the_band_gap_in_mBJ_in_eV": 0}, "structure": {"cell": {"a": 4.413, "b": 16.711, "c": 11.714}, "sites": [["Cs", "4c", 0, 0.2563, 0.25], ["Gd", "4a", 0, 0, 0], ["Zn", "4c", 0, 0.5403, 0.25], ["Te", "4c", 0, 0.9419, 0.25], ["Te", "8f", 0, 0.376, 0.5592]], "relaxed_in": "r²SCAN+rVV10", "starting_structure": "a measured one from the Crystallography Open Database"}, "notes_on_the_results": {"notes": ["Band gap in mBJ, by VASP, on the structure and in the magnetic order that r²SCAN+rVV10 gave: 1.06 eV, direct. That is in the zone of the magnetic cell, which is twice as large as the crystal's primitive cell and folds its bands.", "The potential's strength c, which follows from the cell's mean of |∇ρ|/ρ, is 1.23. Becke and Johnson's own potential has c = 1.", "Band gap in r²SCAN+rVV10 itself, by our DFT code in the ground state: 1.79 eV, direct.", "Moments within atomic spheres in mBJ: Gd 6.81 μB (r²SCAN+rVV10 has 7.02)."]}, "run_times": {"this_calculation": ["VASP, mBJ ground state and band-edge search, including its r²SCAN start (24 atoms, 12 k-points, spin-polarised): 2.5 h on 16 vCPUs (Intel Xeon)."]}}